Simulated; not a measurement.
{"formula": "MgHf2Pt2", "space_group": "P4/mbm", "property": "orbital make-up of the electronic states", "method": {"name": "r²SCAN, with Löwdin's projections of the states", "program": "our DFT code", "known_error": "In our tests on 61 crystals, our DFT code and VASP agreed within 0.05 eV on a centre and 1 point on a share nine times in ten, but another choice of orbitals often changes a share by 10 to 60% of itself, and typically moves a centre by 0.1 eV, or by 0.3 for an early metal's d and 0.7 for a metal's p."}, "notes": ["Our DFT code projects the states on free atoms' orbitals, made orthogonal by Löwdin's method, and our own script averages over energy, so counts and shares are approximate.", "A shell's centre is the mean energy of the middle 80% of its filled states, over all its element's atoms, and its marks are the means around their 10% and 90% points. Its count includes its share of the bonds, so a formally empty shell has one too.", "Energies are from the Fermi level, and states are counted down to −12 eV, or −17 for Hf 5d. A shell may have gaps between its marks, so its centre is a mean and needn't be a level. Weight in a distant band can pull a mark far out, and the centre too.", "Densities of states are of both spins, and are converged to about 5%, except beside narrow peaks and in dips. Those at the Fermi level are averaged over about 0.1 eV, so beside a steep edge they take in its tail.", "The rest of the states lies in shells that aren't named, such as most elements' outer s, or in no orbital, as between the atoms. Most metals' empty p shells aren't projected on, so their neighbours' counts and shares take in part of that weight.", "These states are calculated without spin–orbit coupling, which would split Hf 5d and Pt 5d."], "structure": {"cell": {"a": 7.583, "c": 3.315}, "sites": [["Mg", "2a", 0, 0, 0], ["Hf", "4h", 0.1642, 0.6642, 0.5], ["Pt", "4g", 0.366, 0.866, 0]], "relaxed_in": "r²SCAN", "starting_structure": "a calculated one, made by putting other elements into a structure from the Materials Project or the Crystallography Open Database and relaxing it with the learned potential PET-OMat"}, "values": {"filled_shells": {"Hf 5d": {"electrons_per_atom": 3.1, "centre_eV": -2.76, "lower_mark_eV": -5.5, "upper_mark_eV": -0.3}, "Pt 5d": {"electrons_per_atom": 8.9, "centre_eV": -4.09, "lower_mark_eV": -5.4, "upper_mark_eV": -2.6}}, "states_at_the_fermi_level_per_eV_per_atom": 0.63, "mean_states_per_eV_per_atom_in_ranges_from_the_fermi_level": {"−1.5 to 0 eV": 0.56, "−0.3 to 0 eV": 0.68, "0 to 0.3 eV": 0.45, "0 to 1.5 eV": 0.52}, "shares_at_the_fermi_level_percent": {"Hf 5d": 62, "Pt 5d": 11, "the rest": 27}, "states_at_the_fermi_level_per_eV_per_atom_of_its_element": {"Hf 5d": 0.98, "Pt 5d": 0.18}}, "ground_state": {"method": "r²SCAN", "program": "our DFT code", "energy_above_hull_meV_per_atom": 42, "magnetic_order": "none"}, "notes_on_the_results": {"notes": ["Within 1.5 eV of the Fermi level the density of states, per eV and atom and averaged over about 0.1 eV, is highest (0.95) at the upper end of that range. Within 1.5 eV of the Fermi level it is lowest (0.29) at the lower end of that range."]}, "run_times": {"this_property": ["Our DFT code, r²SCAN single point with density of states (10 atoms, 275 k-points, 1,620-point k-mesh for the density of states): 24 s on 16 vCPUs (AMD EPYC)."]}}